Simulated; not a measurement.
{"what": "The passage of one Al atom through graphene with a divacancy whose 4 rim atoms are replaced by O.", "series": ["Metals through graphene with a divacancy whose 4 rim atoms are replaced by O (the metal changes)", "Al through openings in graphene (the opening changes)"], "method": "Plane-wave PAW DFT in our DFT code, with a smooth cutoff about 540 eV, Gaussian smearing of 0.05 eV, a dipole correction and a search for lower electronic states at each minimum and top. Structures, and every value that names no other method, are from r²SCAN+rVV10 on a shifted 2×2 k-mesh, at its own lattice constant. The values of HSE06+rVV10, rev-vdW-DF2, RPBE are single points at those structures, and not their own minima or saddles. HSE06's rVV10 has our DFT code's own fitted damping. RPBE has no dispersion. Each value under energies includes the change that r²SCAN+rVV10 gave on a shifted 4×4 k-mesh. The periodic cell is neutral, with one guest, and the sheet free-standing, with no substrate, metal film or field. Energies are static, with no zero-point or thermal terms, and with collinear spin and no spin–orbit coupling.", "search": "The learned potential PET-MAD-S 1.6 proposed the structures: it dropped the atom on up to ten spots of each face (or of one, where they're alike) and put it at 16 random places in the sheet, all within 2.5 Å of the defect's middle, and relaxed 6 ways through, of which 2 had their minima relaxed in DFT. The minima and tops given here were then relaxed in r²SCAN+rVV10, with every atom free and the cell fixed, the tops by a climbing elastic band. The atom was also dropped into the widest channel in r²SCAN+rVV10 itself. The path is the lowest over all those hops, which may be joined through copies by symmetry. Hops that looked far lower than the highest weren't climbed. No path was tried on which the atom stays behind in place of one of the sheet's, so a lower route may exist. As the faces are alike, r²SCAN+rVV10 also climbed a band, with no proposal, from one or more of the stops on the lowest path found until then to the same stop turned over, so that the way out could be a copy of the way in. The hops include a band down the opening's middle, which r²SCAN+rVV10 climbed with no proposal.", "lab_check": "The barriers are unchecked, as we found no measured one for a metal's passage through a known opening. Against related measurements, mostly on supported sheets or bulk crystals, r²SCAN+rVV10 missed two of our marks. Taking a top under the free atom's energy plus 0.3 eV as passable, it gave 4 of 5 reported outcomes (3 of them inferred with DFT's help), but not the only one that was blocked, Au at bilayer silica. For K on graphene it gave a binding 46% (0.46 eV) stronger, and a height just over 7% lower, than those on graphite, against marks of 25% and 7%. It met our marks on 6 bond lengths in graphene's holes (1.2% off on average; 4 are EXAFS fits of N-doped carbon powders) and on adatoms' sites and magnetism (5 of 6 right, but not Co's site).", "known_errors": "The search can miss a lower path or minimum. A second one, with other random starts and twice the effort, moved 5 of 58 random cases' barriers by over 0.1 eV: one down by 0.4 eV (53%), and four up by 8 to 14%. Another learned potential led DFT to a barrier over 0.1 eV lower in 2 of 27 (by 4 to 5%), and to such a deeper minimum in 1 of 28 (by 7% of its binding). Cells about twice as large moved 10 barriers by 0.05 eV on average (1.5% of their mean, but 45% of the smallest), and their binding energies by up to 7%, though the cases that depend most on the k-mesh weren't among them. In 4 cases VASP, on the same structures, differed by up to 0.02 eV in the barrier (at most 8%) and up to 0.13 eV in the binding energy (29% of that one).", "definitions": "A minimum counts if the guest has pulled none of the sheet's atoms from its place and lies within 3.3 Å of the defect's axis, or else only where no other was found. A landing is the lowest such one that an atom dropped from that side relaxed into, which can lie within the sheet, or at which the proposed paths stopped at over 0.5 Å from the middle on that side, if the way from there has the same top. A barrier is the path's top over that landing, so it leaves out the energy to get away again afterwards. The binding energy is the free atom's and the empty sheet's, less that of the deepest minimum that counts, which needn't lie on the path. A height is over the sheet's middle plane, as that lies about the atom. The solid metal is fcc Al.", "empty_sheet": {"cell": "C66O4", "unstrained_lattice_constant_A": 2.455, "faces_are_alike": true, "widest_straight_channel_radius_to_the_nuclei_A": 1.9, "buckling_A": 0.01, "cell_moment_muB": {"r²SCAN+rVV10": 0.0, "HSE06+rVV10": 0.0, "rev-vdW-DF2": 0.0, "RPBE": 0.0}, "work_function_of_the_upper_face_eV": 3.96, "about": "This is the lowest form that was found from starts near the plain cut. One whose atoms have hopped to other sites could be lower.", "largest_move_as_the_opening_relaxed_A": 0.1}, "free_atom_moment_muB": {"r²SCAN+rVV10": 1.0, "HSE06+rVV10": 1.0, "rev-vdW-DF2": 1.0, "RPBE": 1.0}, "outcome": "A trap lies on the path, out of which the atom has to climb about 1.3 eV in r²SCAN+rVV10, more than the barrier from above. In its deepest minimum the guest has opened a bond of the sheet, and pushed one O 2.0 Å from its site. That minimum still counts, as each atom keeps at least half of its bonds.", "energies": {"barrier_from_above_eV": {"r²SCAN+rVV10": 0.97, "HSE06+rVV10": 1.13, "rev-vdW-DF2": 1.01, "RPBE": 0.86}, "binding_energy_eV": {"r²SCAN+rVV10": 1.93, "HSE06+rVV10": 1.66, "rev-vdW-DF2": 1.62, "RPBE": 1.16}, "top_over_the_free_atom_eV": {"r²SCAN+rVV10": -0.46, "HSE06+rVV10": -0.32, "rev-vdW-DF2": -0.43, "RPBE": 0.13}, "top_over_the_deepest_minimum_eV": {"r²SCAN+rVV10": 1.47, "HSE06+rVV10": 1.35, "rev-vdW-DF2": 1.18, "RPBE": 1.29}, "deepest_minimum_over_the_solid_metal_eV": {"r²SCAN+rVV10": 1.8}, "top_over_the_solid_metal_eV": {"r²SCAN+rVV10": 3.27}, "deepest_minimum_over_an_adatom_on_the_perfect_sheet_eV": {"r²SCAN+rVV10": -0.86, "HSE06+rVV10": -0.53, "rev-vdW-DF2": -0.47, "RPBE": -0.51}, "top_over_an_adatom_on_the_perfect_sheet_eV": {"r²SCAN+rVV10": 0.61, "HSE06+rVV10": 0.82, "rev-vdW-DF2": 0.71, "RPBE": 0.78}}, "agreement": {"barrier_from_above": "The 4 functionals span 0.27 eV (28% of r²SCAN+rVV10's value), and agree on the sign.", "binding_energy": "The 4 functionals span 0.77 eV (40% of r²SCAN+rVV10's value), and agree on the sign.", "top_over_the_free_atom": "The 4 functionals span 0.59 eV (128% of r²SCAN+rVV10's value), and differ in sign."}, "landing_from_above": {"height_A": 1.45, "nearest_neighbours_A": {"O": [2.1, 2.1]}, "guest_hirshfeld_moment_muB": 0.0, "guest_bader_charge_e": 1.02, "largest_move_of_a_sheet_atom_A": 0.11, "cell_moment_muB": {"r²SCAN+rVV10": 0.0, "HSE06+rVV10": 0.0, "rev-vdW-DF2": 0.0, "RPBE": 0.0}, "about_the_moments": "On the finer k-mesh r²SCAN+rVV10 gives the cell 0.46 μB, so these moments, and the splitting of any levels, come partly from the coarser one.", "work_function_of_the_upper_face_eV": 3.75}, "deepest_minimum": {"height_A": -0.78, "nearest_neighbours_A": {"O": [1.75], "C": [1.98]}, "guest_hirshfeld_moment_muB": 0.65, "guest_bader_charge_e": 1.76, "sheet_bonds_opened": ["C–O from 1.38 to 2.73 Å"], "largest_move_of_a_sheet_atom_A": 1.96, "cell_moment_muB": {"r²SCAN+rVV10": 1.0, "HSE06+rVV10": 1.0, "rev-vdW-DF2": 1.0, "RPBE": 1.0}, "work_function_of_the_upper_face_eV": 4.05}, "top_of_the_path": {"height_A": 1.63, "nearest_neighbours_A": {"O": [2.02], "C": [2.11]}, "guest_hirshfeld_moment_muB": 0.15, "guest_bader_charge_e": 0.99, "largest_move_of_a_sheet_atom_A": 0.5, "cell_moment_muB": {"r²SCAN+rVV10": 1.0, "HSE06+rVV10": 1.0, "rev-vdW-DF2": 1.0, "RPBE": 1.0}, "work_function_of_the_upper_face_eV": 4.04, "energy_of_bending_the_sheet_alone_eV": 1.79}, "path": {"about": "From above to below, in r²SCAN+rVV10, without the finer mesh. Energies count from the landing from above, and the images' include the smearing's entropy.", "steps": [{"minimum_eV": 0.0, "height_A": 1.45, "nearest_neighbours_A": {"O": [2.1, 2.1]}}, {"hop": "climbed", "top_eV": 0.9, "images_height_A": [1.45, 1.51, 1.63, 1.0, 0.75, 0.24, -0.02], "images_eV": [0.0, 0.03, 0.91, 0.08, -0.11, -0.22, -0.35], "images_cell_moment_muB": [0.0, 0.0, 1.0, 1.0, 1.0, 0.0, 0.0]}, {"minimum_eV": -0.34, "height_A": -0.02, "nearest_neighbours_A": {"O": [1.73, 1.93], "C": [1.91]}}, {"hop": "climbed", "top_eV": 0.43, "images_height_A": [-0.02, 0.03, 0.13, -0.02, 0.0, -0.03, -0.12, -0.0, 0.02], "images_eV": [-0.35, 0.07, 0.08, 0.21, 0.18, 0.43, 0.06, 0.11, -0.35], "images_cell_moment_muB": [0.0, 1.0, 1.0, 0.0, 0.0, 1.0, 1.0, 1.0, 0.0], "its_dips_relaxed": [{"minimum_eV": 0.05, "height_A": -0.1, "nearest_neighbours_A": {"O": [1.74, 1.75], "C": [1.9]}}]}, {"minimum_eV": -0.34, "height_A": 0.02, "nearest_neighbours_A": {"O": [1.73, 1.93], "C": [1.91]}}, {"hop": "a copy of another by symmetry", "top_eV": 0.9, "images_height_A": [0.02, -0.24, -0.75, -1.0, -1.63, -1.51, -1.45], "images_eV": [-0.35, -0.22, -0.11, 0.08, 0.91, 0.03, 0.0], "images_cell_moment_muB": [0.0, 0.0, 1.0, 1.0, 1.0, 0.0, 0.0]}, {"minimum_eV": 0.0, "height_A": -1.45, "nearest_neighbours_A": {"O": [2.1, 2.1]}}], "higher_paths_tops_eV": [1.08, 2.03, 2.03]}, "structures": {"about": "Cartesian positions in Å, from r²SCAN+rVV10, of the guest and of 24 of the sheet's atoms about its way.", "cell": [[14.728, 0.0, 0.0], [-7.364, 12.755, 0.0], [0.0, 0.0, 14.0]], "empty": ["C -1.78 2.49 0.00", "O -0.58 1.81 0.00", "C -1.82 3.88 0.00", "C 1.82 -3.88 0.00", "O 0.58 -1.81 0.00", "C 1.78 -2.49 0.00", "O 1.86 0.41 0.00", "C 3.04 -0.30 0.00", "C 0.63 2.48 0.00", "C 1.84 1.78 0.00", "C 0.63 3.90 0.00", "C 2.98 -1.72 0.00", "C 3.06 2.49 0.00", "C -4.27 -0.37 0.00", "C -3.07 -3.91 0.00", "C -4.30 -1.79 0.00", "C -3.06 -2.49 0.00", "C -3.04 0.30 0.00", "O -1.86 -0.41 0.00", "C -4.24 2.45 0.00", "C -2.98 1.72 0.00", "C -0.63 -3.90 0.00", "C -1.84 -1.78 0.00", "C -0.63 -2.48 0.00"], "landing_from_above": ["Al -0.37 0.21 1.49", "C -1.81 2.50 0.04", "O -0.55 1.79 0.11", "C -1.81 3.89 0.03", "C 1.81 -3.88 0.01", "O 0.55 -1.81 0.03", "C 1.79 -2.49 0.03", "O 1.84 0.43 0.04", "C 3.05 -0.30 0.03", "C 0.66 2.51 0.01", "C 1.86 1.81 -0.01", "C 0.63 3.92 -0.01", "C 2.98 -1.72 0.03", "C 3.08 2.51 -0.03", "C -4.28 -0.37 0.02", "C -3.07 -3.91 -0.05", "C -4.31 -1.79 0.01", "C -3.07 -2.50 -0.02", "C -3.07 0.32 0.04", "O -1.83 -0.42 0.11", "C -4.25 2.45 0.03", "C -2.99 1.72 0.04", "C -0.63 -3.92 -0.03", "C -1.84 -1.83 0.00", "C -0.64 -2.51 -0.01"], "deepest_minimum": ["Al -0.87 -0.32 -1.06", "C -1.85 2.51 -0.24", "O -0.63 1.76 -0.29", "C -1.83 3.88 -0.09", "C 1.85 -3.93 0.25", "O 0.62 -1.89 0.31", "C 1.83 -2.53 0.23", "O 1.86 0.38 0.01", "C 3.06 -0.33 0.07", "C 0.62 2.45 -0.14", "C 1.83 1.76 -0.04", "C 0.62 3.88 -0.10", "C 3.01 -1.75 0.13", "C 3.06 2.47 0.02", "C -4.30 -0.33 -0.40", "C -3.03 -3.88 0.04", "C -4.23 -1.76 -0.27", "C -2.98 -2.45 -0.10", "C -3.21 0.48 -0.83", "O -2.38 0.14 -1.81", "C -4.29 2.49 -0.04", "C -3.08 1.80 -0.32", "C -0.59 -3.97 0.28", "C -1.69 -1.79 -0.02", "C -0.59 -2.58 0.24"], "top_of_the_path": ["Al -1.20 -0.19 1.64", "C -1.80 2.52 -0.13", "O -0.59 1.83 -0.12", "C -1.82 3.90 -0.11", "C 1.82 -3.90 0.03", "O 0.58 -1.85 0.21", "C 1.79 -2.50 0.10", "O 1.85 0.40 -0.01", "C 3.04 -0.30 0.03", "C 0.62 2.49 -0.08", "C 1.83 1.79 -0.04", "C 0.62 3.91 -0.08", "C 2.98 -1.73 0.06", "C 3.06 2.49 -0.03", "C -4.26 -0.36 0.05", "C -3.07 -3.92 0.11", "C -4.27 -1.79 0.14", "C -3.06 -2.52 0.24", "C -3.06 0.35 -0.10", "O -1.86 -0.30 -0.27", "C -4.26 2.48 -0.07", "C -3.01 1.77 -0.10", "C -0.62 -3.94 0.04", "C -1.79 -1.86 0.49", "C -0.62 -2.56 0.16"]}, "run_times": ["relaxation with r²SCAN+rVV10 in our DFT code (2 atoms): 4 s on 8 vCPUs (AMD EPYC).", "starting structures, relaxed by the learned potential PET-MAD-S 1.6 (70 atoms): 58 s on 4 vCPUs (AMD EPYC).", "r²SCAN+rVV10 relaxations in our DFT code, with searches for lower electronic states, 10 runs (70 to 71 atoms): 95 to 576 s each on 16 vCPUs (AMD EPYC, Intel Xeon).", "a search for resting places and paths, by the learned potential PET-MAD-S 1.6 (71 atoms): 676 s on 8 vCPUs (AMD EPYC).", "r²SCAN+rVV10 climbing elastic band in our DFT code, with a search for lower electronic states at its top, 10 runs (71 atoms): 469 to 4,140 s each on 16 vCPUs (AMD EPYC, Intel Xeon).", "single points in our DFT code, with searches for lower electronic states, by r²SCAN+rVV10, rev-vdW-DF2, RPBE, 5 runs (1 to 71 atoms): 330 to 1,934 s each on 16 vCPUs (AMD EPYC, Intel Xeon).", "HSE06+rVV10 single point in our DFT code, started from r²SCAN+rVV10's, with searches for lower electronic states, 4 runs (1 to 71 atoms): 27 to 39 s each on one H200.", "HSE06+rVV10 single point in our DFT code, started from r²SCAN+rVV10's, with searches for lower electronic states (71 atoms): 55 s on one H100.", "single points in our DFT code, with searches for lower electronic states, by r²SCAN+rVV10 (70 atoms): 486 s on 16 vCPUs (Intel Xeon).", "r²SCAN+rVV10 relaxation of the solid metal in our DFT code (1 atoms): 16 s on 8 vCPUs (AMD EPYC)."]}